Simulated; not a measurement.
{"title": "SnH₄(g) → SnH₃* + H*, at an adatom and the nearest rest atom (bare Ge and bare Ge) on Ge(111)-2×2 with adatoms", "sort": "dissociative adsorption", "process": "epitaxy on Ge from the vapour, or its doping, pretreatment or contamination", "equation": "SnH₄(g) → SnH₃* + H*", "surface": "Ge(111)-2×2 with adatoms: one adatom over a second-layer atom (the T4 site) and one rest atom in each 2×2 unit, as a model of the clean face's larger reconstruction. It is clean. The site is an adatom and the nearest rest atom (Ge and Ge), which are bare. In the equation, * marks a group on the surface.", "molecules": ["stannane"], "series": [{"series": "dissociative adsorption, as the reaction changes (crystal: Ge; face: (111)-2×2 with adatoms; cover of the other sites: none; at an adatom and the nearest rest atom (bare Ge and bare Ge))", "what_changes": "the reaction", "here": "SnH₄(g) → SnH₃* + H*"}, {"series": "dissociative adsorption, as the crystal changes (reaction: SnH₄(g) → SnH₃* + H*; face: (111)-2×2 with adatoms; cover of the other sites: none; site: an adatom and the nearest rest atom)", "what_changes": "the crystal", "here": "Ge, at an adatom and the nearest rest atom (bare Ge and bare Ge)"}, {"series": "dissociative adsorption, as the face changes (reaction: SnH₄(g) → SnH₃* + H*; crystal: Ge; cover of the other sites: none)", "what_changes": "the face", "here": "(111)-2×2 with adatoms, at an adatom and the nearest rest atom (bare Ge and bare Ge)"}], "method": {"slab": "The slab has 8 atomic layers, and was built at the bulk's r²SCAN+rVV10 lattice constants. Its lowest two layers are held, as is the underside's ending of H. The top's reconstruction and cover were chosen, and weren't tested against others. For this record DFT relaxed all but the 36 held atoms of the slab's 111 (Ge₉₉H₁₂), in a periodic cell of 13.86 by 13.86 Å at 60° (1.66 nm²) that is 30 Å high.", "dft": "Plane-wave PAW DFT in our DFT code, with a cutoff of 510 eV (around which the plane waves fade out), a 2×2 mesh of k-points shifted from Γ by 0.5 and 0.5 of a step, Gaussian smearing of 0.02 eV and a dipole correction. Each gas is one molecule in a box, at the same cutoff. Structures were converged on r²SCAN+rVV10's own forces, to 0.03 eV/Å unless a doubt says otherwise, by our optimiser, in which a learned potential only chooses the next point. Each energy is then a single point with a search for lower electronic states, magnetic ones included. The values in HSE06-D3(BJ), rev-vdW-DF2 and RPBE are such single points on r²SCAN+rVV10's structures, and not those methods' own minima or saddles. RPBE has no dispersion term, so can put a state that dispersion binds, as it does a large adsorbed molecule, far too high.", "search": "Paths were searched with the potential PET-MAD (PET-MAD-S 1.6, learned from r²SCAN without spin), with D3(BJ) added. From 4 choices of reacting atoms it relaxed 103 poses with the bonds half made, tried to climb from 16 of them to saddles, and drove the bonds from 10 other starts, and found 20 paths, repeats included. The choices were of these sorts: SnH₃ goes to the Ge adatom and H to the Ge rest atom; SnH₃ goes to the Ge rest atom and H to the Ge adatom. 5 of the lowest paths were then tried in DFT. The record gives one that runs downhill from the gas if there is one, and otherwise the lowest, preferring those without side reactions. Each saddle has a negative curvature in DFT, and was followed down on both sides. A lower path, or another reaction altogether, may exist. Any barrier between the gas and the path's start wasn't searched for in DFT.", "zero_point_terms": "They are harmonic, from the vibrations of 16 atoms at and around the reacting bonds, with all the others held. Each is for r²SCAN+rVV10's own states, and needn't suit a method whose value is between others.", "warnings": "The optimiser's points go through the program's interface for dynamics, which can warn of a trajectory's energy whenever the search jumps to an unrelated structure. A real change of electronic state at a given structure shows against its single point, and is then listed as a doubt."}, "known_errors": ["This sort of step missed our check against measurements. Against 3 measured activation energies of hydrides' and HCl's sticking on Si(001) and Ge(001), with zero-point terms added and the lowest of our mechanisms for each, r²SCAN+rVV10 was off by 0.33 eV on average (98% of their mean size), and too low in each. On the same structures the error was 0.26 eV (77%) in HSE06-D3(BJ), 0.21 eV (62%) in rev-vdW-DF2, 0.19 eV (57%) in RPBE. An apparent activation energy of sticking is only a rough measure of the saddle's energy from the gas.", "In 94 random steps of this kind, a second search with two to four times the tries found a path more than 0.1 eV lower, or one with no barrier, in 6, where barriers averaged 1.0 eV. Six slower ones hadn't ended, and neither search can find a mechanism that wasn't among its routes.", "On our structures, mostly of non-metals, VASP's single points repeated 133 of r²SCAN+rVV10's barriers to 0.008 eV on average (1% of their mean size), and 159 reaction energies to 0.012 eV (1%). A finer k-mesh moved such values by under 0.01 eV on average (under 1%), and by 0.17 eV at most.", "Energies are electronic ones, extrapolated to no smearing, with no zero-point, thermal or entropy terms and no spin–orbit coupling. They hold for this slab and coverage, and the slab's size wasn't varied for this case."], "doubts": ["Some of these results are doubtful; see the notes after them."], "reacting_bonds": {"site_and_mechanism": "SnH₃ goes to the Ge rest atom and H to the Ge adatom", "bonds_to_form": ["Sn112–Ge3", "H113–Ge110"], "bonds_to_break": ["Sn112–H113"], "bonds_free_to_break_or_stay": ["Ge110–Ge4"]}, "outcome": "One saddle was found on the path.", "values": [{"quantity": "barrier", "definition": "The energy of the saddle less that of the adsorbed complex. The path itself starts 0.13 eV above the latter, and no barrier between those two was calculated.", "eV": {"r²SCAN+rVV10": 0.44, "HSE06-D3(BJ)": 0.49, "rev-vdW-DF2": 0.53, "RPBE": 0.59}, "agreement": "The slab's 3 methods with dispersion span 0.09 eV, or 20% of r²SCAN+rVV10's value.", "zero_point_term_to_add_eV": {"r²SCAN+rVV10": -0.02}}, {"quantity": "saddle's energy from the gas", "definition": "The energy of the saddle less that of the reactants apart. It's negative where the saddle lies below the gas's level.", "eV": {"r²SCAN+rVV10": 0.13, "HSE06-D3(BJ)": 0.03, "rev-vdW-DF2": 0.25, "RPBE": 0.75}, "agreement": "The slab's 3 methods with dispersion agree on the sign, and span 0.22 eV, or 169% of r²SCAN+rVV10's value. RPBE, without dispersion, has the same sign as r²SCAN+rVV10.", "zero_point_term_to_add_eV": {"r²SCAN+rVV10": -0.01}}, {"quantity": "reverse barrier", "definition": "The energy of the saddle less that of the path's end.", "eV": {"r²SCAN+rVV10": 1.43, "HSE06-D3(BJ)": 1.55, "rev-vdW-DF2": 1.19, "RPBE": 1.31}, "agreement": "The slab's 3 methods with dispersion span 0.36 eV, or 25% of r²SCAN+rVV10's value.", "zero_point_term_to_add_eV": {"r²SCAN+rVV10": -0.05}}, {"quantity": "largest rise", "definition": "Each method's own largest rise from one state to a later one, between the reactants and the products, among the states that it calculated. In r²SCAN+rVV10 it's from the adsorbed complex to the saddle.", "eV": {"r²SCAN+rVV10": 0.44, "HSE06-D3(BJ)": 0.49, "rev-vdW-DF2": 0.53, "RPBE": 0.75}, "agreement": "The slab's 3 methods with dispersion span 0.09 eV, or 20% of r²SCAN+rVV10's value.", "zero_point_term_to_add_eV": {"r²SCAN+rVV10": -0.02}}, {"quantity": "adsorption energy", "definition": "The energy of the adsorbed complex less that of the reactants apart. It's negative where the gas binds, before it reacts. Only places near the reacting sites were searched.", "eV": {"r²SCAN+rVV10": -0.31, "HSE06-D3(BJ)": -0.46, "rev-vdW-DF2": -0.28, "RPBE": 0.16}, "agreement": "The slab's 3 methods with dispersion agree on the sign, and span 0.18 eV, or 58% of r²SCAN+rVV10's value. RPBE, without dispersion, has the opposite sign to r²SCAN+rVV10.", "zero_point_term_to_add_eV": {"r²SCAN+rVV10": 0.02}}, {"quantity": "reaction energy", "definition": "The energy of the path's end less that of the reactants apart. It's negative where the step releases energy. The product is the minimum in which this path ends, and may not be the lowest.", "eV": {"r²SCAN+rVV10": -1.3, "HSE06-D3(BJ)": -1.52, "rev-vdW-DF2": -0.94, "RPBE": -0.56}, "agreement": "The slab's 3 methods with dispersion agree on the sign, and span 0.58 eV, or 45% of r²SCAN+rVV10's value. RPBE, without dispersion, has the same sign as r²SCAN+rVV10.", "zero_point_term_to_add_eV": {"r²SCAN+rVV10": 0.04}}], "rate_constants": {"about": "log₁₀ of rates in s⁻¹ over one saddle at one site, by harmonic transition-state theory. Each takes its method's energies, and r²SCAN+rVV10's quantum vibrations of the atoms that the zero-point terms cover, with those under 50 cm⁻¹ raised to that. The spread is that of the methods with dispersion. It isn't the whole error, since tunnelling, other paths, anharmonic motion and the other atoms' entropy are left out. None is given where a barrier is too low for the theory, or from a molecule that the method binds by under 3kT. They haven't been checked against measurements, and aren't rates of growth or etching.", "tables": [{"of": "From the gas over the saddle. It's for a free site and an ideal gas at 1 Torr, and holds while adsorbed molecules mostly desorb again. None is given where they would mostly fill the site.", "rates": [{"celsius": 300, "log10_per_second": {"r²SCAN+rVV10": 0.6, "HSE06-D3(BJ)": 1.5, "rev-vdW-DF2": -0.5, "RPBE": -4.8}, "spread_in_decades": 2.0}, {"celsius": 400, "log10_per_second": {"r²SCAN+rVV10": 0.8, "HSE06-D3(BJ)": 1.6, "rev-vdW-DF2": -0.1, "RPBE": -3.8}, "spread_in_decades": 1.7}, {"celsius": 500, "log10_per_second": {"r²SCAN+rVV10": 1.0, "HSE06-D3(BJ)": 1.7, "rev-vdW-DF2": 0.3, "RPBE": -3.0}, "spread_in_decades": 1.4}]}, {"of": "From the adsorbed complex over the saddle. The molecule can desorb instead, so this doesn't rank gases by how readily they react.", "rates": [{"celsius": 300, "log10_per_second": {"r²SCAN+rVV10": 7.4, "HSE06-D3(BJ)": 7.0, "rev-vdW-DF2": 6.6, "RPBE": null}, "spread_in_decades": 0.8}, {"celsius": 400, "log10_per_second": {"r²SCAN+rVV10": 7.9, "HSE06-D3(BJ)": 7.6, "rev-vdW-DF2": 7.3, "RPBE": null}, "spread_in_decades": 0.6}, {"celsius": 500, "log10_per_second": {"r²SCAN+rVV10": 8.3, "HSE06-D3(BJ)": 8.0, "rev-vdW-DF2": 7.7, "RPBE": null}, "spread_in_decades": 0.6}]}, {"of": "Backwards from the path's end over the saddle.", "rates": [{"celsius": 300, "log10_per_second": {"r²SCAN+rVV10": 0.3, "HSE06-D3(BJ)": -0.8, "rev-vdW-DF2": 2.4, "RPBE": 1.3}, "spread_in_decades": 3.2}, {"celsius": 400, "log10_per_second": {"r²SCAN+rVV10": 2.1, "HSE06-D3(BJ)": 1.2, "rev-vdW-DF2": 3.9, "RPBE": 3.0}, "spread_in_decades": 2.7}, {"celsius": 500, "log10_per_second": {"r²SCAN+rVV10": 3.5, "HSE06-D3(BJ)": 2.7, "rev-vdW-DF2": 5.0, "RPBE": 4.2}, "spread_in_decades": 2.3}]}]}, "states": {"about": "All of these are r²SCAN+rVV10's, unless a key names another method. An atom's number is its place in the cell, and a bonded neighbour is any atom within about 1.3 times the sum of the covalent radii, which at a saddle can be a mere contact. Energies count from the surface before the step, with any arriving gas far away. An imaginary wavenumber is from DFT's curvature along a direction that the optimiser's model gave, so its size is a lower limit. Stiff vibrations are the harmonic ones above 1300 cm⁻¹, of the atoms around the reacting bonds alone. Bader's charges are left out where their basins were doubtful, and on a slab with covalent bonds between like atoms, where their signs can mislead. Löwdin's are on another scale, and are too positive by the electrons that their orbitals miss, as their mean shows. A slab's gap and edges are those of the whole thin slab at its k-points, surface states and underside included, so they aren't the material's own. Those points omit Γ, so they can overstate even the slab's gap, and serve only to compare states. Where a molecule has no bound empty level, its LUMO is a state of its box. The dipole is the whole cell's, and is positive where its positive end is on top.", "in_order": [{"state": "the surface before the step", "is": "a minimum", "lengths_Å": {"Ge110–Ge4": 2.63}, "bonded_neighbours_Å": {"Ge3": "Ge14 2.48, Ge17 2.48, Ge15 2.48", "Ge4": "Ge16 2.49, Ge13 2.50, Ge18 2.50, Ge110 2.63", "Ge110": "Ge16 2.59, Ge2 2.62, Ge4 2.63, Ge6 2.63"}, "loewdin_charges_e": {"Ge3": -0.09, "Ge4": 0.03, "Ge110": 0.11, "mean of all atoms": 0.03}, "gap_eV": {"r²SCAN+rVV10": 0.6, "HSE06-D3(BJ)": 0.87}, "band_edges_from_the_vacuum_eV": {"r²SCAN+rVV10": {"highest_filled": -4.81, "lowest_empty": -4.21}, "HSE06-D3(BJ)": {"highest_filled": -4.88, "lowest_empty": -4.01}}, "dipole_e_Å": -0.26}, {"state": "the arriving gas", "is": "a molecule of SnH₄", "lengths_Å": {"Sn112–H113": 1.7}, "stiff_vibrations_per_cm": [1944, 1950, 1950, 1950], "bonded_neighbours_Å": {"Sn112": "H113 1.70, H115 1.70, H116 1.71, H114 1.71", "H113": "Sn112 1.70"}, "loewdin_charges_e": {"Sn112": 0.6, "H113": -0.1, "mean of all atoms": 0.04}, "homo_lumo_gap_eV": {"r²SCAN+rVV10": 7.91, "HSE06-D3(BJ)": 8.1}}, {"state": "the adsorbed complex", "is": "a minimum off the path, the lowest that was found with the gas whole, which may lie at another site", "energy_eV": -0.31, "lengths_Å": {"Sn112–H113": 1.71, "Sn112–Ge2": 3.95, "H116–Ge10": 2.91}, "stiff_vibrations_per_cm": [1892, 1918, 1933, 1937], "bonded_neighbours_Å": {"Ge2": "Ge16 2.50, Ge24 2.50, Ge14 2.50, Ge110 2.62", "Ge10": "Ge19 2.49, Ge22 2.50, Ge24 2.50, Ge111 2.63", "Sn112": "H114 1.71, H115 1.71, H113 1.71, H116 1.71", "H113": "Sn112 1.71", "H116": "Sn112 1.71"}, "loewdin_charges_e": {"Ge2": 0.01, "Ge10": 0.03, "Sn112": 0.56, "H113": -0.1, "H116": -0.12, "mean of all atoms": 0.03}, "gap_eV": {"r²SCAN+rVV10": 0.58, "HSE06-D3(BJ)": 0.85}, "dipole_e_Å": -0.25}, {"state": "the path's start", "is": "a minimum", "energy_eV": -0.18, "lengths_Å": {"Sn112–Ge3": 4.17, "H113–Ge110": 3.16, "Sn112–H113": 1.71, "Ge110–Ge4": 2.62}}, {"state": "the saddle", "is": "a saddle", "energy_eV": 0.13, "lengths_Å": {"Sn112–Ge3": 3.12, "H113–Ge110": 2.01, "Sn112–H113": 1.88, "Ge110–Ge4": 2.7}, "angles_deg": {"H113–Sn112–Ge3": 127, "Sn112–H113–Ge110": 118, "Ge4–Ge110–H113": 155}, "imaginary_wavenumber_per_cm": 118, "stiff_vibrations_per_cm": [1837, 1904, 1913], "bonded_neighbours_Å": {"Ge3": "Ge15 2.45, Ge14 2.47, Ge17 2.47, Sn112 3.12", "Ge4": "Ge16 2.48, Ge13 2.50, Ge18 2.50, Ge110 2.70", "Ge110": "Ge2 2.61, Ge6 2.61, Ge4 2.70, Ge16 2.72", "Sn112": "H114 1.71, H115 1.71, H116 1.71, H113 1.88, Ge3 3.12", "H113": "Sn112 1.88"}, "loewdin_charges_e": {"Ge3": -0.13, "Ge4": 0.03, "Ge110": 0.12, "Sn112": 0.63, "H113": -0.12, "mean of all atoms": 0.03}, "gap_eV": {"r²SCAN+rVV10": 0.57, "HSE06-D3(BJ)": 0.84}, "dipole_e_Å": -0.1}, {"state": "the path's end", "is": "a minimum", "energy_eV": -1.3, "lengths_Å": {"Sn112–Ge3": 2.61, "H113–Ge110": 1.55, "Sn112–H113": 4.55, "Ge110–Ge4": 2.59}, "stiff_vibrations_per_cm": [1893, 1906, 1906, 1958], "bonded_neighbours_Å": {"Ge3": "Ge15 2.43, Ge14 2.43, Ge17 2.43, Sn112 2.61", "Ge4": "Ge16 2.47, Ge13 2.52, Ge18 2.52, Ge110 2.59", "Ge110": "H113 1.55, Ge2 2.58, Ge6 2.58, Ge4 2.59, Ge16 2.90", "Sn112": "H115 1.71, H116 1.71, H114 1.71, Ge3 2.61", "H113": "Ge110 1.55"}, "loewdin_charges_e": {"Ge3": -0.06, "Ge4": 0.0, "Ge110": 0.15, "Sn112": 0.48, "H113": -0.03, "mean of all atoms": 0.03}, "gap_eV": {"r²SCAN+rVV10": 0.52, "HSE06-D3(BJ)": 0.79}, "dipole_e_Å": -0.19}]}, "structures": {"about": "Positions in Å of the reacting groups and the atoms that hold them, with the vacuum along +z. The slab is periodic in its plane, so two bonded atoms may be printed a cell apart. The minima and saddles are r²SCAN+rVV10's.", "the path's start": "Ge2 9.29 0.10 18.03; Ge3 5.75 2.00 18.75; Ge4 12.60 2.01 18.01; Ge6 9.29 3.91 18.04; Ge13 13.77 -0.14 17.50; Ge14 6.84 0.15 17.51; Ge15 3.62 2.01 17.49; Ge16 10.38 2.02 16.86; Ge17 6.84 3.86 17.51; Ge18 13.77 4.15 17.50; Ge110 10.41 2.01 19.46; Sn112 7.89 1.94 22.33; H113 9.60 1.93 22.51; H114 7.46 3.35 21.48; H115 7.44 0.55 21.46; H116 7.17 1.93 23.88", "the saddle": "Ge2 9.31 0.14 18.06; Ge3 5.72 2.00 18.58; Ge4 12.57 2.00 18.04; Ge6 9.31 3.87 18.07; Ge13 13.75 -0.14 17.51; Ge14 6.87 0.12 17.47; Ge15 3.54 2.01 17.48; Ge16 10.40 2.01 16.85; Ge17 6.87 3.89 17.47; Ge18 13.76 4.15 17.51; Ge110 10.35 2.01 19.57; Sn112 7.44 2.00 21.18; H113 9.31 2.00 21.29; H114 7.48 3.58 20.51; H115 7.49 0.44 20.50; H116 6.66 2.00 22.71", "the path's end": "Ge2 9.39 0.20 18.11; Ge3 5.77 2.00 18.22; Ge4 12.46 2.00 18.11; Ge6 9.38 3.81 18.11; Ge13 13.71 -0.11 17.54; Ge14 6.96 0.02 17.47; Ge15 3.47 2.01 17.45; Ge16 10.39 2.01 16.77; Ge17 6.96 3.98 17.46; Ge18 13.72 4.11 17.54; Ge110 10.38 2.01 19.67; Sn112 5.81 2.01 20.83; H113 10.35 2.01 21.22; H114 6.60 3.42 21.39; H115 6.67 0.64 21.40; H116 4.22 1.97 21.47"}, "notes_on_the_results": {"doubts": ["Another proposed path, which might be lower, came to nothing in DFT. It reacted in another way first.", "One of the potential's lowest adsorbed complexes reacted as DFT relaxed it, by this step or another, so there may be a way with no barrier, or a deeper well before the saddle."]}, "run_times": ["relaxations with the learned potential PET-MAD and D3(BJ) (111 atoms): 57 s on 8 vCPUs (AMD EPYC).", "search for the step's paths with the learned potential PET-MAD and D3(BJ) (116 atoms): 1,293 s on 16 vCPUs (AMD EPYC).", "r²SCAN+rVV10 relaxation in our DFT code, with the learned potential PET-MAD choosing the steps, 4 runs (111 to 116 atoms): 97 to 2,405 s each on 16 vCPUs (AMD EPYC, Intel Xeon).", "r²SCAN+rVV10 single point in our DFT code, with a search for lower electronic states, 7 runs (111 to 116 atoms): 331 to 796 s each on 16 vCPUs (AMD EPYC, AMD EPYC 9755, Intel Xeon).", "r²SCAN+rVV10 relaxation of a molecule in our DFT code, with the learned potential PET-MAD choosing the steps (5 atoms): 16 s on 8 vCPUs (AMD EPYC).", "r²SCAN+rVV10 single point of a molecule in our DFT code, with a search for lower electronic states (5 atoms): 17 s on 8 vCPUs (AMD EPYC).", "r²SCAN+rVV10 search for saddles and their ends in our DFT code, with the learned potential PET-MAD choosing the steps (116 atoms): 26,937 s on 16 vCPUs (Intel Xeon).", "rev-vdW-DF2 single point of a molecule in our DFT code, with a search for lower electronic states (5 atoms): 12 s on 8 vCPUs (AMD EPYC).", "RPBE single point of a molecule in our DFT code, with a search for lower electronic states (5 atoms): 8 s on 8 vCPUs (AMD EPYC).", "HSE06-D3(BJ) single point of a molecule in our DFT code, with a search for lower electronic states (5 atoms): 15 s on 8 vCPUs (AMD EPYC).", "rev-vdW-DF2 single point in our DFT code, with a search for lower electronic states (111 atoms): 1,041 s on 16 vCPUs (Intel Xeon).", "RPBE single point in our DFT code, with a search for lower electronic states (111 atoms): 260 s on 16 vCPUs (AMD EPYC).", "HSE06-D3(BJ) single point in our DFT code, with a search for lower electronic states (111 atoms): 1,882 s on 32 vCPUs (Intel Xeon).", "rev-vdW-DF2 single points on 3 structures in our DFT code, with a search for lower electronic states (116 atoms): 2,776 s on 16 vCPUs (Intel Xeon).", "RPBE single points on 3 structures in our DFT code, with a search for lower electronic states (116 atoms): 934 s on 16 vCPUs (AMD EPYC).", "HSE06-D3(BJ) single points on 3 structures in our DFT code, with a search for lower electronic states (116 atoms): 123 s on one H100.", "r²SCAN+rVV10 force constants by finite differences in our DFT code, 4 runs (111 to 116 atoms): 2,016 to 5,486 s each on 16 vCPUs (AMD EPYC, Intel Xeon).", "r²SCAN+rVV10 force constants by finite differences in our DFT code (5 atoms): 55 s on 8 vCPUs (AMD EPYC)."]}